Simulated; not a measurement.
{"formula": "CoFeS3", "space_group": "Cmc2_1", "property": "electric field gradients and quadrupole couplings", "method": {"name": "r²SCAN", "program": "dft", "known_error": "In our tests on 74 crystals, none a known magnet or with a U, 83 quadrupole couplings lay typically 10% from the measured ones, but small ones can be far off, and in four salts with nearly degenerate d orbitals Fe's Mössbauer splittings were mostly 1.6 to 3 times too large."}, "notes": ["The gradients are for atoms at rest. Vzz is the tensor's principal value of largest size. A coupling is the size of eQVzz/h, for the isotope's tabulated quadrupole moment Q (Stone, IAEA, INDC(NDS)-0833, 2021). A site's number counts its element's sites in the structure's order.", "The gradients are those of the magnetic state, whose order, uneven filling of the orbitals or slight distortion can give a site a gradient or an asymmetry that the structure's symmetry forbids. Where it makes a site's atoms differ, the largest is given. An NQR line leaves out the hyperfine field of that order, which would split it.", "The remaining notes are on the crystal's structure and ground state.", "Without a U, r²SCAN can turn an insulating sulfide or selenide with moments into a metal, as r²SCAN did GaV₄S₈ in our tests, though most such metals had no gap in HSE06 either.", "r²SCAN can give a metal moments that are too large, or that the real one lacks, and can choose the wrong order."], "caution": "Some of these results are doubtful; see the notes after them.", "values": {"sites": {"Co": {"Vzz_1e21_V_per_m2": -1.74, "asymmetry": 0.51, "Vzz_axis": "at 13° to its shortest bond (to S)", "isotope": "59Co", "quadrupole_coupling_size_MHz": 17.7, "highest_NQR_line_MHz": 3.69}, "Fe": {"Vzz_1e21_V_per_m2": 2.93, "asymmetry": 0.85}, "S1": {"Vzz_1e21_V_per_m2": 16.3, "asymmetry": 0.24, "isotope": "33S", "quadrupole_coupling_size_MHz": 27.4, "highest_NQR_line_MHz": 13.8}, "S2": {"Vzz_1e21_V_per_m2": 15.3, "asymmetry": 0.27, "isotope": "33S", "quadrupole_coupling_size_MHz": 25.6, "highest_NQR_line_MHz": 13.0}, "S3": {"Vzz_1e21_V_per_m2": 1.1, "asymmetry": 0.63, "isotope": "33S", "quadrupole_coupling_size_MHz": 1.84, "highest_NQR_line_MHz": 0.98}}}, "structure": {"cell": {"a": 3.312, "b": 17.487, "c": 4.623}, "sites": [["Co", "4a", 0, 0.0226, 0], ["Fe", "4a", 0, 0.3266, 0.0095], ["S", "4a", 0, 0.1341, 0.2157], ["S", "4a", 0, 0.2105, 0.8112], ["S", "4a", 0, 0.4446, 0.1977]], "relaxed_in": "r²SCAN", "starting_structure": "a calculated one from the Alexandria database"}, "ground_state": {"method": "r²SCAN", "program": "dft", "energy_above_hull_meV_per_atom": 118, "magnetic_order": "antiferromagnetic"}, "notes_on_the_results": {"notes": ["By Löwdin's projections, Co's d orbitals hold 7.85 electrons, and dxy + dx²−y² − (dxz + dyz)/2 − dz² is −0.07, with z along the axis of Vzz. These counts move charge from anions to cations, so they compare only between sites with like neighbours, and to about 0.03 electron. A positive imbalance makes Vzz more positive, but uneven p orbitals, which aren't counted, often outweigh it.", "At Fe, S1, S2 and S3, a coarser mesh of k-points may change the gradient by up to a quarter, or by 0.04 × 10²¹ V/m² where it is small.", "Where the asymmetry is near 1, Vzz's sign and axis say little."]}, "run_times": {"this_property": ["r²SCAN single point with electric field gradients, 2 runs (20 atoms, spin-polarised): 72 s (320 k-points) and 3.4 min (672 k-points) on 16 vCPUs (AMD EPYC).", "r²SCAN single point (20 atoms, 320 k-points, spin-polarised): 1.9 min on 16 vCPUs (AMD EPYC).", "Together these used 1.7 vCPU-hours."]}}